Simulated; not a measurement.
{"formula": "Yb2GeSe4", "space_group": "P2_1/m", "property": "a calculation that gave no result", "of": {"calculation": "a slab", "settings": {"faces": 3, "most_electrons": 2100, "hybrid_electrons": 1200, "states": true, "thickness": 12, "hybrid": false}, "face": "(2 0 -1)", "cut": "1 of 2"}, "method": {"name": "a slab, for the crystal as relaxed in r²SCAN+rVV10", "program": "dft"}, "notes": ["The remaining notes are on the crystal's structure and ground state.", "A real form can lie above another if it is made at high pressure or temperature. DFT can also misrank two forms, as r²SCAN puts rutile above anatase, and hcp Co above bcc.", "r²SCAN binds trivalent Yb too weakly, by about 0.6 eV for each Yb atom beyond its usual error, and divalent YbCl₂ by 0.4, in our tests against measurement."], "caution": "The crystal's structure or ground state is in some doubt; see the notes after the results.", "structure": {"cell": {"a": 6.727, "b": 6.869, "c": 7.846, "beta": 106.76}, "sites": [["Yb", "2e", 0.2403, 0.25, 0.0635], ["Yb", "2e", 0.2203, 0.25, 0.5512], ["Ge", "2e", 0.7483, 0.25, 0.1854], ["Se", "2e", 0.5725, 0.25, 0.4076], ["Se", "2e", 0.5642, 0.25, 0.8768], ["Se", "4f", -0.0028, 0.5062, 0.246]], "relaxed_in": "r²SCAN+rVV10", "starting_structure": "a calculated one from the Materials Project"}, "ground_state": {"method": "r²SCAN+rVV10", "program": "dft", "energy_above_hull_meV_per_atom": 135, "magnetic_order": "ferromagnetic", "kind_of_order_is_decided_in_this_method": false}, "notes_on_the_results": {"notes": ["The slab of (2 0 -1) gave no values. A run needed more time or memory than it was given.", "The remaining notes are on the crystal's structure and ground state.", "Another structure of this formula, one built by analogy with a form of Sr₂GeSe₄, in space group Ama2, lies 45 meV per atom below the crystal.", "The magnetic order is undecided, since no order with opposed spins was tried. DFT often gives a metal weak moments that the real one lacks, so this one's may not be real.", "r²SCAN puts ytterbium's filled 4f states too high, which often closes a gap, and then makes its magnetic order unreliable. In that functional the crystal's electrons nearly fill whole bands, so the real one may well be a semiconductor.", "Its moment on Yb probably comes from its 4f states lying too high, since divalent Yb has none."]}, "run_times": {"this_calculation": ["The learned potential PET-OMat, first guess at the structure, which DFT may not use (14 atoms): 12 s on 4 vCPUs (AMD EPYC).", "The learned potential PET-OMat, screening and relaxations of candidate slabs, 3 runs (at most 96 atoms): from 1.7 min (1 face) to 9.9 min (15 faces) on 16 vCPUs, summing to 14 min.", "r²SCAN+rVV10 relaxation in a fixed cell, with its SCF unconverged, 2 runs (56 atoms, 18 k-points, spin-polarised, cell with vacuum): 32 to 49 min each on 32 vCPUs (AMD EPYC).", "r²SCAN+rVV10 relaxation in a fixed cell, with its SCF unconverged, 2 runs (42 atoms, 18 k-points, spin-polarised, cell with vacuum): 17 to 60 min each on 16 vCPUs.", "r²SCAN+rVV10 relaxation in a fixed cell, out of memory, 2 runs (18 k-points, spin-polarised, cell with vacuum): 3 s (42 atoms) and 4 s (56 atoms) on 32 vCPUs (Intel Xeon).", "r²SCAN+rVV10 relaxation in a fixed cell, 3 runs (spin-polarised, cell with vacuum): from 2.5 min (28 atoms, 30 k-points, 6 steps) to 9.9 min (56 atoms, 18 k-points, 10 steps) on 16 vCPUs, summing to 17 min.", "r²SCAN+rVV10 single point, 6 runs (spin-polarised): from 76 s (28 atoms, 56 k-points, cell with vacuum) to 11 min (14 atoms, 720 k-points) on 16 vCPUs, summing to 25 min.", "Together these used 79 vCPU-hours."]}}